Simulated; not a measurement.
{"formula": "CsRb2GaAs2", "space_group": "Ibam", "property": "spin–orbit splittings at the band edges", "method": {"name": "r²SCAN with spin–orbit coupling", "program": "dft", "known_error": "In our tests on 11 semiconductors with no atom heavier than tellurium, r²SCAN's split-off energies were typically 5% under the measured ones (in Carrier and Wei, arXiv:cond-mat/0403409), while its gaps are usually too narrow, and its spin splittings have had only one test against measurement (Sakano et al., arXiv:1205.3005)."}, "notes": ["The bands, and so the gap, were made self-consistent with spin–orbit coupling, with no atom moved.", "The crystal has an inversion, which with time reversal keeps every level twofold, so no band's spins are split.", "Coordinates of k are in the reciprocal axes of the conventional cell."], "caution": "The crystal's structure or ground state is in some doubt; see the notes after the results.", "structure": {"cell": {"a": 8.53, "b": 14.317, "c": 6.928}, "sites": [["Cs", "4a", 0, 0, 0.25], ["Rb", "8j", 0.1997, 0.3242, 0], ["Ga", "4b", 0.5, 0, 0.25], ["As", "8j", 0.1642, 0.5888, 0]], "relaxed_in": "r²SCAN+rVV10", "starting_structure": "a calculated one from the Alexandria database"}, "values": {"r²SCAN_gap_without_the_coupling_eV": 0.71, "r²SCAN_gap_with_the_coupling_eV": 0.71, "valence_top_at": "near k = (0, 0.17, 0)", "conduction_bottom_at": "Γ", "valence_spin_splitting_meV": 0, "valence_spin_splitting_coefficient_α_eV_Å": 0, "conduction_spin_splitting_meV": 0, "conduction_spin_splitting_coefficient_α_eV_Å": 0}, "ground_state": {"method": "r²SCAN+rVV10", "program": "dft", "energy_above_hull_meV_per_atom": 39, "magnetic_order": "none"}, "notes_on_the_results": {"notes": ["Without the coupling, the valence edge at Γ has three levels within 175 meV. With it, the second pair of levels there lies 85 meV lower than the first, and the third 177 meV lower. The closest fit to one threefold level has a split-off energy of 79 meV. That doesn't count as a value, since the fit misses one of the levels by 21 meV.", "Without the coupling, the conduction edge isn't a threefold level that lies clear of the other bands, so it gets no split-off energy.", "The remaining notes are on the crystal's structure and ground state.", "At its size, the gap in r²SCAN+rVV10 is typically 20 to 40% too narrow, by our tests, and can be under half the real one."]}, "run_times": {"this_property": ["r²SCAN single point, 2 runs (12 atoms): 9 s (24 k-points) and 21 s (120 k-points) on 4 vCPUs (Intel Xeon).", "r²SCAN single point with band energies (12 atoms, 72 k-points, bands at 54 k-points): 6 s on 16 vCPUs (AMD EPYC).", "r²SCAN single point with band energies, 2 runs (12 atoms, 72 k-points): 12 s (bands at 7 k-points) and 16 s (bands at 16 k-points) on 4 vCPUs (Intel Xeon).", "r²SCAN+SOC single point with band energies (12 atoms, 32 k-points, with a search for the band edges over many further k-points): 31 s on 16 vCPUs (Intel Xeon).", "Together these used 14 vCPU-minutes."]}}